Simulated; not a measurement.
{"formula": "K5O2Br", "space_group": "Cmcm", "property": "electric field gradients and quadrupole couplings", "method": {"name": "r²SCAN+rVV10", "program": "dft", "known_error": "In our tests on 74 crystals, 83 quadrupole couplings of various elements lay typically 10% from the measured ones, and within 25% four times in five, though small ones can be far off."}, "notes": ["The gradients are for atoms at rest. Vzz is the tensor's principal value of largest size. A coupling is the size of eQVzz/h, for the isotope's tabulated quadrupole moment Q (Stone, IAEA, INDC(NDS)-0833, 2021). A site's number counts its element's sites in the structure's order.", "The remaining notes are on the crystal's structure and ground state.", "The gap in r²SCAN+rVV10 is typically 20 to 30% too narrow, by our tests."], "values": {"sites": {"K1": {"Vzz_1e21_V_per_m2": -8.72, "asymmetry": 0.28, "isotope": "39K", "quadrupole_coupling_size_MHz": 12.7, "highest_NQR_line_MHz": 6.43}, "K2": {"Vzz_1e21_V_per_m2": -3.33, "asymmetry": 0.53, "isotope": "39K", "quadrupole_coupling_size_MHz": 4.86, "highest_NQR_line_MHz": 2.54}, "K3": {"Vzz_1e21_V_per_m2": 5.97, "asymmetry": 0.66, "isotope": "39K", "quadrupole_coupling_size_MHz": 8.71, "highest_NQR_line_MHz": 4.66}, "O": {"Vzz_1e21_V_per_m2": 1.23, "asymmetry": 0.73, "isotope": "17O", "quadrupole_coupling_size_MHz": 0.763, "highest_NQR_line_MHz": 0.211}, "Br": {"Vzz_1e21_V_per_m2": 0.29, "asymmetry": 0.47, "Vzz_axis": "along c", "isotope": "79Br", "quadrupole_coupling_size_MHz": 2.16, "highest_NQR_line_MHz": 1.12}}}, "structure": {"cell": {"a": 5.228, "b": 13.413, "c": 13.177}, "sites": [["K", "4c", 0, 0.1845, 0.25], ["K", "8f", 0, 0.0414, 0.6096], ["K", "8f", 0, 0.3239, 0.5184], ["O", "8f", 0, 0.1413, 0.0564], ["Br", "4c", 0, 0.4288, 0.25]], "relaxed_in": "r²SCAN+rVV10", "starting_structure": "a calculated one from the Alexandria database"}, "ground_state": {"method": "r²SCAN+rVV10", "program": "dft", "energy_above_hull_meV_per_atom": 69, "magnetic_order": "none"}, "notes_on_the_results": {"notes": ["By Löwdin's projections, Br's p orbital along the axis of Vzz holds 1.92 electrons, and the two across it 1.92 each on average. These counts move charge from anions to cations, so they compare only between sites with like neighbours, and to about 0.03 electron. In our tests an imbalance of under 0.2 electron followed the gradient poorly."]}, "run_times": {"this_property": ["r²SCAN+rVV10 single point with electric field gradients (16 atoms, 80 k-points): 30 s on 4 vCPUs (Intel Xeon).", "r²SCAN+rVV10 single point (16 atoms, 80 k-points): 69 s on 4 vCPUs (Intel Xeon).", "Together these used 6.6 vCPU-minutes."]}}